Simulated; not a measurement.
{"formula": "Cs6AuBr3F2", "space_group": "C2/m", "property": "Mössbauer parameters", "of": {"nucleus": "197Au"}, "method": {"name": "r²SCAN+rVV10", "program": "dft", "known_error": "Those of linear gold(I) were 11 to 38% too small, and those of square-planar gold(III) up to 1.9 mm/s off, most of all where the measured one is near zero."}, "notes": ["Spin–orbit coupling is left out, which can move the gradients at and beside Au. In our tests it moved some heavy elements' by next to nothing, and Bi's in Bi₂Se₃ by over half.", "Where the asymmetry is near 1, the signs and Vzz's axis say little.", "The line was fitted to shifts from −1.47 to +2.45 mm/s, so one outside that range may be further off.", "The remaining notes are on the crystal's structure and ground state.", "In our tests on compounds of Rh, Ir, Pd, Pt or Au with oxygen or a halogen, the gap in r²SCAN+rVV10 was typically 30 to 50% narrower than HSE06's, which may itself be too wide."], "structure": {"cell": {"a": 20.77, "b": 4.768, "c": 9.607, "beta": 103.98}, "sites": [["Cs", "4i", 0.1712, 0, 0.1246], ["Cs", "4i", 0.1777, 0, 0.5627], ["Cs", "4i", 0.4751, 0, 0.7383], ["Au", "2a", 0, 0, 0], ["Br", "2c", 0, 0, 0.5], ["Br", "4i", 0.3432, 0, 0.1654], ["F", "4i", 0.3242, 0, 0.652]], "relaxed_in": "r²SCAN+rVV10", "starting_structure": "a calculated one from the Alexandria database"}, "values": {"sites": {"Au": {"isomer_shift_mm_per_s": null, "quadrupole_splitting_mm_per_s": 0.44, "Vzz_1e21_V_per_m2": 3.78, "asymmetry": 0.81, "Vzz_axis": "at 55° to its shortest bond (to Cs)"}}}, "ground_state": {"method": "r²SCAN+rVV10", "program": "dft", "energy_above_hull_meV_per_atom": 89, "magnetic_order": "none"}, "notes_on_the_results": {"notes": ["The parameters are for atoms at rest. Velocities are for the γ ray of 77.3 keV. The splitting has the sign of eQVzz, for the ground level's tabulated quadrupole moment Q of +547 mb (Stone, IAEA, INDC(NDS)-0833, 2021).", "At Au the isomer shift comes out as +9.65 mm/s.", "By Löwdin's projections in the DFT code, Au's d orbitals hold 9.80 electrons, and dxy + dx²−y² − (dxz + dyz)/2 − dz² is +0.02, with z along the axis of Vzz. These counts move charge from anions to cations, so they compare only between sites with like neighbours, and to about 0.03 electron. A positive imbalance makes Vzz more positive, but uneven p orbitals, which aren't counted, often outweigh it.", "The isomer shift is against a source in Pt, from the density at the nucleus by a straight line that is fitted to the measured shifts of 12 sites. It misses those by nearly a fifth of their range, so the shift isn't given as a value."]}, "run_times": {"this_property": ["r²SCAN+rVV10 single point with electric field gradients (12 atoms, 96 k-points): 27 s on 4 vCPUs (Intel Xeon).", "r²SCAN+rVV10 single point (12 atoms, 96 k-points): 18 s on 16 vCPUs (Intel Xeon).", "Together these used 6.6 vCPU-minutes."]}}